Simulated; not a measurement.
{"formula": "PbBrF", "space_group": "P4/nmm", "property": "lattice thermal conductivity", "of": {"temperature_K": 300}, "method": {"name": "the phonons' Boltzmann equation with three-phonon, four-phonon and isotope scattering, and wave-like tunnelling between branches, on forces from r²SCAN", "program": "The DFT code, phono3py 4.13 and FourPhonon 1.3, with our own scripts for the force constants", "known_error": "In our tests near 300 K, some in PBEsol, crystals that were too anharmonic for this method or had imaginary modes came out at 0.3 to 4 times the measured value."}, "notes": ["Wavevectors q are in the reciprocal axes of the conventional cell.", "The vibrations are calculated without spin–orbit coupling, which can shift them with such heavy atoms.", "The remaining notes are on the crystal's structure and ground state.", "Without spin–orbit coupling, the gap in r²SCAN of a halide of Tl or Pb is typically about 10% too narrow.", "With spin–orbit coupling a gap in r²SCAN is usually too narrow, so it needn't be nearer the real one than the gap without."], "caution": "Some of these results are doubtful; see the notes after them.", "values": {"conductivity_W_per_m_K": null}, "structure": {"origin_choice": 2, "cell": {"a": 4.177, "c": 7.746}, "sites": [["Pb", "2c", 0.25, 0.25, 0.1886], ["Br", "2c", 0.25, 0.25, 0.6535], ["F", "2a", 0.75, 0.25, 0]], "relaxed_in": "r²SCAN", "starting_structure": "a measured one from the Crystallography Open Database"}, "ground_state": {"method": "r²SCAN", "program": "dft", "energy_above_hull_meV_per_atom": 0, "magnetic_order": "none"}, "notes_on_the_results": {"notes": ["The conductivity isn't settled, since at 300 K the calculated widths of its phonons are on average 12.9% of their frequencies, and we trust this perturbation theory only up to 8%. The fitted force constants give no imaginary phonon.", "The solution itself came to 0.64 W/(m K), as a mean over directions. That and the figures below may be far off, and count as no values. In our tests, crystals that were too anharmonic mostly came out at 0.4 to 0.9 times their measured conductivities, but CuI at 4 times. The force constants were fitted to the forces in 108 randomly displaced supercells, with Born charges found by perturbation theory with r²SCAN.", "By direction, the solution came to 0.77 W/(m K) in the plane of a and b, and 0.36 along c.", "The heat capacity is 1.77 MJ/(m³ K). In displacements as large as classical thermal motion's, the cubic forces are 21% of the harmonic ones. The strongest bonds set that figure, which says little of a loosely held atom. Over all the modes, most of which carry little heat, the phonons' widths are on average 12.9% of their frequencies. Four-phonon collisions make 23% of the scattering of those that carry the heat.", "Half of the heat is carried by phonons below 37 cm⁻¹, and nine tenths below 183, in a spectrum that reaches 340 and whose widest gap runs from 125 to 150. Half is carried by free paths of over 1.7 nm, in modes that hold 4.4% of the heat capacity. Half is carried by phonons that are faster than 1.3 km/s, and half by those that live longer than 1.7 ps. These medians follow whichever modes still carry the heat, so more scattering can raise them. Those figures are of the mean over directions. In the worst one, half of the heat is carried by modes that hold 0.29% of the heat capacity, and the carriers' velocities have a median component that way of 1.1 km/s, and their lifetimes a median of 6.0 ps. In the best, those are 2.8%, 1.1 km/s and 1.5 ps.", "By frequency, in steps of 25 cm⁻¹ from zero, the shares of the heat are 35, 24, 12, 12, 4, 0, 2, 3, 2 and 2%, with 3% above 250. By branch, counted from the lowest at each wavevector, the first 6 carry 19, 18, 21, 7, 4 and 4%, and the other 12 together 29%.", "These are the 8 modes with the largest shares of the heat on this mesh of 2,025 wavevectors, each with its number of equivalent wavevectors, its frequency, speed and lifetime, and their joint share: branch 3 at q = (1/15, 0, 0), ×4, 17 cm⁻¹, 3.2 km/s, 20 ps, 5.1%; branch 1 at q = (1/15, 0, 1/9), ×8, 8 cm⁻¹, 1.2 km/s, 45 ps, 2.6%; branch 3 at q = (1/15, 0, 1/9), ×8, 21 cm⁻¹, 2.8 km/s, 7.3 ps, 2.4%; branch 3 at q = (0, 0, 1/9), ×2, 10 cm⁻¹, 2.1 km/s, 51 ps, 2.4%; branch 2 at q = (1/15, 0, 0), ×4, 10 cm⁻¹, 1.8 km/s, 23 ps, 1.9%; branch 2 at q = (1/15, 1/15, 0), ×4, 12 cm⁻¹, 1.6 km/s, 34 ps, 1.8%; branch 1 at q = (1/15, 0, 0), ×4, 8 cm⁻¹, 1.5 km/s, 29 ps, 1.6%; branch 2 at q = (1/15, 1/15, 1/9), ×8, 14 cm⁻¹, 1.5 km/s, 18 ps, 1.5%. The modes nearest Γ also stand for the longer waves that the mesh misses, so their shares, and those of the lowest frequencies, depend on the mesh. The four-phonon rates are sampled at random, so the lifetime and share of a mode that is scattered mostly that way can be far off.", "It would be 24% higher without four-phonon scattering, the same with one isotope of each element, and 1% lower by relaxation times, which treat every collision as resisting the flow. Tunnelling between modes gives 28% of it, or 0.18 W/(m K), which is left out of the shares of the heat above. Our own correction for the longest sound waves, which phono3py's mesh samples poorly, gives 7% of the conductivity. In grains of 100 nm, whose walls scatter every phonon, it is 0.59 W/(m K), or 92% as much. That includes 0.18 W/(m K) of tunnelling, which was calculated again with the walls' scattering added to the modes' widths. Of the heat in those grains, tunnelling aside, half is carried below 45 cm⁻¹ and nine tenths below 192, and the lowest three branches carry 51%. With tunnelling, the conductivity within such a grain is 0.72 W/(m K) along a, 0.72 along b and 0.32 along c. Tunnelling isn't calculated again for the mean values without four-phonon scattering and with one isotope of each element, but is held at 0.18 W/(m K).", "By the fitted force constants, the lowest optical mode at Γ is 39 cm⁻¹, moving the atoms mostly perpendicular to c, with 99% of its kinetic energy on Pb; and the lowest mode of the waves that double the cell, at Z, is 19 cm⁻¹, moving the atoms mostly perpendicular to c, with 93% of its kinetic energy on Pb. Under 40 cm⁻¹ the fit can be off by tens of cm⁻¹, and can hide a weak instability. A mode can be low because its atoms are heavy, so these shares needn't show which atom is held most loosely.", "At 300 K its phonons are strongly damped. Heat then also shifts their frequencies, which is left out, and can change the value by a third or more.", "A separate calculation of its harmonic spectrum, by frozen waves, found no imaginary mode at its own wavevectors."]}, "run_times": {"this_property": ["Drawing of randomly displaced supercells: 1 s on 4 vCPUs (AMD EPYC).", "r²SCAN single point, 112 runs: from 8 s (18 atoms, 12 k-points) to 19 s (30 atoms, 2×2×2 k-mesh) on 4 vCPUs (AMD EPYC), summing to 23 min.", "r²SCAN DFPT permittivity and Born charges with their ground state (6 atoms, 100 k-points, further k-points of its own for the field's response): 15 s on 4 vCPUs (AMD EPYC).", "phono3py and FourPhonon, phonon Boltzmann transport with three-phonon scattering and randomly sampled four-phonon processes, after a fit of force constants to given forces (6 atoms, 2,025 three-phonon q-points): 3.3 min on 16 vCPUs (Intel Xeon).", "Together these used 2.4 vCPU-hours."]}}